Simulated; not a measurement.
{"formula": "HfZr3Si4", "space_group": "Pm", "property": "orbital make-up of the electronic states", "method": {"name": "r²SCAN, with Löwdin's projections of the states", "program": "our DFT code", "known_error": "In our tests on 61 crystals, our DFT code and VASP agreed within 0.05 eV on a centre and 1 point on a share nine times in ten, but another choice of orbitals often changes a share by 10 to 60% of itself, and typically moves a centre by 0.1 eV, or by 0.3 for an early metal's d and 0.7 for a metal's p."}, "notes": ["Our DFT code projects the states on free atoms' orbitals, made orthogonal by Löwdin's method, and our own script averages over energy, so counts and shares are approximate.", "A shell's centre is the mean energy of the middle 80% of its filled states, over all its element's atoms, and its marks are the means around their 10% and 90% points. Its count includes its share of the bonds, so a formally empty shell has one too.", "Energies are from the Fermi level, and states are counted down to −17 eV. A shell may have gaps between its marks, so its centre is a mean and needn't be a level. Weight in a distant band can pull a mark far out, and the centre too.", "Densities of states are of both spins, and are converged to about 5%, except beside narrow peaks and in dips. Those at the Fermi level are averaged over about 0.1 eV, so beside a steep edge they take in its tail.", "The rest of the states lies in shells that aren't named, such as most elements' outer s, or in no orbital, as between the atoms. Most metals' empty p shells aren't projected on, so their neighbours' counts and shares take in part of that weight.", "These states are calculated without spin–orbit coupling, which would split Hf 5d."], "values": {"filled_shells": {"Hf 5d": {"electrons_per_atom": 3.3, "centre_eV": -2.59, "lower_mark_eV": -7.1, "upper_mark_eV": -0.6}, "Zr 4d": {"electrons_per_atom": 3.3, "centre_eV": -2.42, "lower_mark_eV": -6.5, "upper_mark_eV": -0.6}, "Si 3p": {"electrons_per_atom": 2.9, "centre_eV": -3.84, "lower_mark_eV": -7.5, "upper_mark_eV": -1.8}}, "states_at_the_fermi_level_per_eV_per_atom": 0.21, "mean_states_per_eV_per_atom_in_ranges_from_the_fermi_level": {"−1.5 to 0 eV": 0.44, "−0.3 to 0 eV": 0.23, "0 to 0.3 eV": 0.24, "0 to 1.5 eV": 0.44}, "shares_at_the_fermi_level_percent": {"Zr 4d": 60, "Hf 5d": 19, "Si 3p": 14, "the rest": 7}, "states_at_the_fermi_level_per_eV_per_atom_of_its_element": {"Hf 5d": 0.32, "Zr 4d": 0.34, "Si 3p": 0.061}}, "structure": {"cell": {"a": 5.295, "b": 3.787, "c": 6.972, "beta": 90.11}, "sites": [["Hf", "1a", 0, 0, 0], ["Zr", "1a", 0.2498, 0, 0.4996], ["Zr", "1b", 0.5007, 0.5, 0.8513], ["Zr", "1b", 0.7505, 0.5, 0.3501], ["Si", "1a", 0.5129, 0, 0.1317], ["Si", "1a", 0.7386, 0, 0.6333], ["Si", "1b", 0.0128, 0.5, 0.7199], ["Si", "1b", 0.2368, 0.5, 0.2164]], "relaxed_in": "r²SCAN", "starting_structure": "a calculated one from the Open Quantum Materials Database"}, "ground_state": {"method": "r²SCAN", "program": "our DFT code", "energy_above_hull_meV_per_atom": 1, "magnetic_order": "none"}, "notes_on_the_results": {"notes": ["Within 1.5 eV of the Fermi level the density of states, per eV and atom and averaged over about 0.1 eV, is highest (0.66) at the lower end of that range. Within 1.5 eV of the Fermi level it is lowest (0.19) at −0.05 eV."]}, "run_times": {"this_property": ["Our DFT code, r²SCAN single point with density of states (8 atoms, 315 k-points, 2,210-point k-mesh for the density of states): 50 s on 16 vCPUs (AMD EPYC)."]}}